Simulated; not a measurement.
{"formula": "K3Ag3HgBr8", "space_group": "R-3m", "property": "Bader charges", "method": {"name": "r²SCAN+rVV10, with Bader's analysis of the density", "program": "our DFT code", "known_error": "In our tests on over 100 crystals, our DFT code's and VASP's mean charges of an element differed by 0.01 e in the median, and by about 0.3 e at most, in perchlorates, where our DFT code's match a calculation with all the electrons."}, "notes": ["Sites are numbered by element in the order of the structure's list, and are given only where an element's atoms differ by 0.05 e or more.", "A Bader charge is not an oxidation state: in a salt it's usually smaller, and in an alloy it also counts how the atoms share the space.", "Our own script averages the atoms' charges, and gives any maximum of the density on a bond between two like atoms of a non-metal or metalloid to those atoms.", "The values leave out spin–orbit coupling.", "The remaining notes are on the crystal's structure and ground state.", "r²SCAN+rVV10 puts Cu's and Ag's filled d levels too high, so such a compound's gap is typically 1 to 2 eV too narrow, and can close."], "structure": {"cell": {"a": 8.423, "c": 21.917}, "sites": [["K", "9d", 0.5, 0, 0.5], ["Ag", "9e", 0.5, 0, 0], ["Hg", "3a", 0, 0, 0], ["Br", "6c", 0, 0, 0.2618], ["Br", "18h", 0.1648, 0.8352, 0.0701]], "relaxed_in": "r²SCAN+rVV10", "starting_structure": "a calculated one from the Alexandria database"}, "values": {"mean_charges_e": {"K": 0.83, "Ag": 0.54, "Hg": 0.76, "Br": -0.61}, "charges_of_unlike_sites_e": {"Br1": -0.68, "Br2": -0.59}, "mean_basin_volumes_Å3": {"K": 21.3, "Ag": 20.6, "Hg": 21.6, "Br": 36.3}}, "ground_state": {"method": "r²SCAN+rVV10", "program": "our DFT code", "energy_above_hull_meV_per_atom": 41, "magnetic_order": "none"}, "notes_on_the_results": {"notes": ["The basins leave out 2% of the cell, where the density is under 0.001 electrons per bohr³.", "The remaining notes are on the crystal's structure and ground state.", "The crystal's relaxation began in space group C2/m with 15 atoms in the primitive cell, and ended within 0.03 Å of the higher symmetry of space group R-3m."]}, "run_times": {"this_property": ["Our DFT code, r²SCAN+rVV10 single point with Bader charges (15 atoms, 100 k-points): 19 s on 16 vCPUs (Intel Xeon)."]}}